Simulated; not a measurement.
{"subject": "3C-SiC with Ga on 3.12% of the C sites (1.5×10²¹ cm⁻³)", "series": ["Dopants on 3.12% of the C sites of 3C-SiC (1.5×10²¹ cm⁻³)", "Ga on C in 3C-SiC"], "host": {"name": "3C-SiC", "space_group": "F-43m", "conventional_vectors_ang": {"a": [4.357, 0.0, 0.0], "b": [0.0, 0.0, 4.357], "c": [0.0, -4.357, 0.0]}, "about": "Its lattice was relaxed beforehand in our DFT code, with r²SCAN.", "conduction_edge_at": "X", "valence_edge_at": "Γ"}, "cell": {"about": "One neutral dopant in a periodic cell with the undoped lattice, so the dopants form an ordered array, all of them substitutional, with no pairs, clusters or compensating defects. It doesn't show whether so much can be dissolved, or how much of it would be active in a real sample. In particular, one neutral dopant can't form a negative DX centre by taking another's electron.", "formula": "Si32C31Ga", "nearest_dopants_apart_ang": 8.7, "vectors_ang": [[8.713, 0.0, 0.0], [0.0, 8.713, 0.0], [0.0, 0.0, 8.713]]}, "structure": {"method": "r²SCAN in VASP 6.6.1 (our patched build), on a k-mesh of 3×3×3, through Γ, with our own optimiser. PBEsol first relaxed 6 starts with no symmetry in a cell of 64 atoms: the dopant on its site, with its neighbours moved out or in, with a bond broken in either of two ways, and shaken. r²SCAN then relaxed the lowest few there, each with the symmetry that it nearly had, and the best once more with no symmetry and a bond stretched. A form with less symmetry is taken only if it's lower by about 0.03 eV. In r²SCAN, a dopant whose valence differs from the replaced atom's began with a moment, and unless one is given lost it, or was lower without it. A hybrid's own relaxation, which wasn't run, might trap a carrier that this leaves free.", "site": "C site, beside 4 Si", "point_group": "-43m", "keeps_the_site's_symmetry": true, "dopant's_move_ang": 0.0, "bonds_ang": ["Si 2.162", "Si 2.162", "Si 2.162", "Si 2.162"], "moment_bohr_magnetons": 0.99, "the_replaced_atom's_bonds_ang": ["Si 1.887", "Si 1.887", "Si 1.887", "Si 1.887"], "atoms_near_the_dopant_ang": ["Ga 0.000 0.000 0.000", "Si -1.248 1.248 1.248", "Si -1.248 -1.248 -1.248", "Si 1.248 1.248 -1.248", "Si 1.248 -1.248 1.248", "C 0.003 2.233 2.233", "C -0.003 2.233 -2.233", "C -0.003 -2.233 2.233", "C 0.003 -2.233 -2.233", "C 2.232 0.003 2.233", "C 2.232 -0.003 -2.233", "C 2.232 2.233 0.003", "C 2.232 -2.233 -0.003", "C -2.233 -0.003 2.233", "C -2.233 0.003 -2.233", "C -2.233 2.233 -0.003", "C -2.233 -2.233 0.003", "Si -1.092 1.092 -3.274", "Si -1.092 3.274 -1.092", "Si -1.092 -3.274 1.092", "Si -1.092 -1.092 3.274", "Si 1.092 1.092 3.274", "Si 1.092 3.274 1.092", "Si 1.092 -3.274 -1.092", "Si 1.092 -1.092 -3.274", "Si 3.274 1.092 1.092", "Si 3.274 -1.092 -1.092", "Si -3.275 1.092 -1.092", "Si -3.275 -1.092 1.092"]}, "lattice_strain": {"method": "r²SCAN in VASP 6.6.1 (our patched build): the doped cell's stress, less the undoped cell's and corrected for the plane waves' cutoff and the forces left on its atoms, over the host's stiffness. This is the strain that would free the cell, to first order, averaged over the dopant's orientations. It includes the free carriers' own effect. The bands below are at the undoped lattice, and the gap's further change is the undoped host's under this strain, in r²SCAN.", "known_error": "Against measured lattices, for 17 dopants in Si, Ge, diamond, GaAs, GaSb and two oxides, the median error in the strain over the dopants' density was 0.25 Å³, or 9%, with every sign right, which passed our check. In those oxides, Nb's in SrTiO₃ was 1% too large, and Sn's in In₂O₃ 37% too small. It has no layered host.", "mean_linear_strain_percent": 0.849, "linear_strain_over_the_dopants'_density_ang3": 5.61, "gap's_further_change_eV": 0.017}, "bands": {"method": "Each method is a self-consistent run in VASP 6.6.1 (our patched build) on the structure above, with a Gaussian smearing of 0.08 eV and no spin–orbit coupling. Our own script unfolds its orbitals by projecting them on the host's Bloch states. A doped cell's band edge is where most of the weight of the host's edge state has gone, so the dopant's own states may lie in the gap beyond it. Where the dopant splits degenerate states, an edge or valley is the mean of those that fold onto one k-point of the cell. Changes are from the same cell with no dopant, and an edge's own shift is against the mean potential at the cores of the host's atoms beyond the dopant's neighbours. A share on an atom is that of the weight within all the atoms' spheres. Carriers count as free where over half of their orbital (or 35%, if that gives a whole number of them) lies on the host's few states nearest the edge, or nearly all on its nearest dozen, and the edge itself holds some. Two filled orbitals that share one such state evenly count as one. The plane waves reach 430 eV, with the PAW files C_GW, Ga_d_GW and Si_GW. Levels are from the doped cell's valence edge, and their ranges are over the k-points that were run. The dopant's own are the states with over a quarter of their weight on it, within the energies that were looked at. For these levels, an edge that isn't well defined is taken as the undoped cell's, aligned by the potential at the cores, or, in a cell with no free carriers or partly filled band, as its lowest empty level, if that is higher.", "known_error": "Which of a dopant's carriers are bound, and its own levels, weren't checked against measurements, and one dopant in a cell can't be a mixture of charge states. Mo on 6.25% of In₂O₃'s In sites has no free electrons here in HSE06, though measured Mo-doped films have 2 to 5×10²⁰ cm⁻³. In our tests on F in ZnO and Al in Si, a cutoff of 620 eV with finer grids moved the meta-GGAs' change of gap, Fermi level and mass by at most 1%. For Al in 54 atoms of Si, a finer k-mesh moved HSE06's by 3%, 1% and under 1%. The array's shape matters. For 147 dopants in two shapes of cell, scaled to one concentration, r²SCAN's change of gap differed by a median of 0.012 eV (28% of it), and for one in ten by over 0.04 eV, or more than its own size.", "HSE06, a screened hybrid": {"k_mesh": "2×2×2, shifted off Γ", "spin": "It was started with a moment, and the array's moments are all parallel. An edge's level is the two spins' mean.", "outcome": "It gives no free carriers to the host's bands. The Fermi level lies in a partly filled band of the dopant's own making.", "moment_bohr_magnetons": {"cell": 1.0, "in_the_dopant's_sphere": 0.23, "in_its_neighbours'": 0.18}, "undoped_gap_eV": 2.223, "conduction_edge": {"shift_eV": 0.036, "weight_kept_percent": 96, "on_the_dopant_percent": 3.2, "split_in_the_minority_spin_between": [{"shift_eV": -0.12, "weight_percent": 31}, {"shift_eV": 0.119, "weight_percent": 65}], "minority_spin_over_majority_eV": 0.012}, "valence_edge": {"note": "It isn't well defined, since the dopant spreads its weight over levels that lie well apart.", "split_in_the_majority_spin_between": [{"shift_eV": -0.318, "weight_percent": 71}, {"shift_eV": 1.076, "weight_percent": 26}]}, "valence_band_at_the_level_that_one_hole_for_each_dopant_would_reach": {"slope_over_the_undoped_band's": 0.95, "at_each_pair_of_k_points": [0.97, 1.01, 0.95, 0.91], "with_only_the_seven_nearest_put_down_to_the_array": 0.92, "with_the_array's_own_slowing": 0.8, "weight_kept_percent": 64, "on_the_dopant_percent": 1.2, "mostly_in_its_shell": "p", "on_the_replaced_atom_when_undoped_percent": 2.3}, "impurity_bands_in_the_gap": [{"spin": "majority", "range_at_its_few_k_points_eV": [0.38, 1.08], "on_the_dopant_percent": 32, "on_its_neighbours_percent": 27, "can_hold_electrons": 1}, {"spin": "minority", "range_at_its_few_k_points_eV": [0.89, 1.56], "on_the_dopant_percent": 32, "on_its_neighbours_percent": 28, "can_hold_electrons": 1}, {"spin": "majority", "range_at_its_few_k_points_eV": [0.75, 1.08], "on_the_dopant_percent": 28, "on_its_neighbours_percent": 24, "can_hold_electrons": 2}, {"spin": "minority", "range_at_its_few_k_points_eV": [1.24, 1.56], "on_the_dopant_percent": 30, "on_its_neighbours_percent": 25, "can_hold_electrons": 2}], "energies_looked_at_eV": [-1.3, 5.8], "notes": ["Its k-mesh is too coarse to give a wide band's mean level or filling, and may part one such band into several entries."]}, "r²SCAN, a meta-GGA": {"k_mesh": "6×6×6, shifted off Γ", "spin": "It was started with a moment, and the array's moments are all parallel. An edge's level is the two spins' mean.", "outcome": "It gives no free carriers to the host's bands. The Fermi level lies in a partly filled band of the dopant's own making.", "moment_bohr_magnetons": {"cell": 1.0, "in_the_dopant's_sphere": 0.22, "in_its_neighbours'": 0.16}, "undoped_gap_eV": 1.72, "conduction_edge": {"shift_eV": 0.042, "weight_kept_percent": 96, "on_the_dopant_percent": 3.1, "split_in_the_minority_spin_between": [{"shift_eV": -0.117, "weight_percent": 31}, {"shift_eV": 0.129, "weight_percent": 65}], "minority_spin_over_majority_eV": 0.016}, "valence_edge": {"note": "It isn't well defined, since the dopant spreads its weight over levels that lie well apart.", "split_in_the_majority_spin_between": [{"shift_eV": -0.308, "weight_percent": 70}, {"shift_eV": 1.035, "weight_percent": 26}]}, "valence_band_at_the_level_that_one_hole_for_each_dopant_would_reach": {"slope_over_the_undoped_band's": 0.95, "at_each_pair_of_k_points": [0.97, 1.01, 0.95, 0.91], "with_only_the_seven_nearest_put_down_to_the_array": 0.92, "with_the_array's_own_slowing": 0.79, "weight_kept_percent": 63, "on_the_dopant_percent": 1.3, "mostly_in_its_shell": "p", "on_the_replaced_atom_when_undoped_percent": 2.3}, "impurity_bands_in_the_gap": [{"spin": "majority", "mean_eV": 0.55, "range_eV": [0.36, 1.04], "filled_percent": 100, "on_the_dopant_percent": 31, "on_its_neighbours_percent": 26, "can_hold_electrons": 1}, {"spin": "minority", "mean_eV": 0.83, "range_eV": [0.66, 1.31], "filled_percent": 96, "on_the_dopant_percent": 31, "on_its_neighbours_percent": 27, "can_hold_electrons": 1}, {"spin": "majority", "mean_eV": 0.85, "range_eV": [0.72, 1.04], "filled_percent": 100, "on_the_dopant_percent": 29, "on_its_neighbours_percent": 23, "can_hold_electrons": 2}, {"spin": "minority", "mean_eV": 1.12, "range_eV": [1.0, 1.31], "filled_percent": 52, "on_the_dopant_percent": 30, "on_its_neighbours_percent": 24, "can_hold_electrons": 2}], "dopant's_own_levels": [{"shell": "p", "lies": "in the gap", "spin": "majority", "mean_eV": 0.75, "range_eV": [0.41, 1.01], "filled_percent": 100, "on_the_dopant_percent": 29}, {"shell": "p", "lies": "in the gap", "spin": "minority", "mean_eV": 1.02, "range_eV": [0.69, 1.28], "filled_percent": 67, "on_the_dopant_percent": 30}], "energies_looked_at_eV": [-1.3, 5.3]}, "TASK, a meta-GGA made for band gaps": {"k_mesh": "6×6×6, shifted off Γ", "spin": "It was started with a moment, and the array's moments are all parallel. An edge's level is the two spins' mean.", "outcome": "It gives no free carriers to the host's bands. The Fermi level lies in a partly filled band of the dopant's own making.", "moment_bohr_magnetons": {"cell": 1.0, "in_the_dopant's_sphere": 0.22, "in_its_neighbours'": 0.18}, "undoped_gap_eV": 1.99, "conduction_edge": {"shift_eV": 0.038, "weight_kept_percent": 96, "on_the_dopant_percent": 3.2, "split_in_the_minority_spin_between": [{"shift_eV": -0.151, "weight_percent": 31}, {"shift_eV": 0.141, "weight_percent": 65}], "minority_spin_over_majority_eV": 0.018}, "valence_edge": {"note": "It isn't well defined, since the dopant spreads its weight over levels that lie well apart.", "split_in_the_majority_spin_between": [{"shift_eV": -0.321, "weight_percent": 70}, {"shift_eV": 1.123, "weight_percent": 26}]}, "valence_band_at_the_level_that_one_hole_for_each_dopant_would_reach": {"slope_over_the_undoped_band's": 0.95, "at_each_pair_of_k_points": [0.97, 1.0, 0.95, 0.91], "with_only_the_seven_nearest_put_down_to_the_array": 0.92, "with_the_array's_own_slowing": 0.79, "weight_kept_percent": 63, "on_the_dopant_percent": 1.3, "mostly_in_its_shell": "p", "on_the_replaced_atom_when_undoped_percent": 2.3}, "impurity_bands_in_the_gap": [{"spin": "majority", "mean_eV": 0.63, "range_eV": [0.43, 1.12], "filled_percent": 100, "on_the_dopant_percent": 31, "on_its_neighbours_percent": 25, "can_hold_electrons": 1}, {"spin": "minority", "mean_eV": 0.9, "range_eV": [0.73, 1.4], "filled_percent": 96, "on_the_dopant_percent": 32, "on_its_neighbours_percent": 26, "can_hold_electrons": 1}, {"spin": "majority", "mean_eV": 0.94, "range_eV": [0.8, 1.12], "filled_percent": 100, "on_the_dopant_percent": 29, "on_its_neighbours_percent": 23, "can_hold_electrons": 2}, {"spin": "minority", "mean_eV": 1.21, "range_eV": [1.08, 1.4], "filled_percent": 52, "on_the_dopant_percent": 30, "on_its_neighbours_percent": 24, "can_hold_electrons": 2}], "dopant's_own_levels": [{"shell": "p", "lies": "in the gap", "spin": "majority", "mean_eV": 0.83, "range_eV": [0.48, 1.09], "filled_percent": 100, "on_the_dopant_percent": 30}, {"shell": "p", "lies": "in the gap", "spin": "minority", "mean_eV": 1.1, "range_eV": [0.76, 1.37], "filled_percent": 67, "on_the_dopant_percent": 31}], "energies_looked_at_eV": [-1.1, 5.5]}, "LAK, a meta-GGA made for gaps and bonding": {"k_mesh": "6×6×6, shifted off Γ", "spin": "It was started with a moment, and the array's moments are all parallel. An edge's level is the two spins' mean.", "outcome": "It gives no free carriers to the host's bands. The Fermi level lies in a partly filled band of the dopant's own making.", "moment_bohr_magnetons": {"cell": 1.0, "in_the_dopant's_sphere": 0.25, "in_its_neighbours'": 0.16}, "undoped_gap_eV": 2.134, "conduction_edge": {"shift_eV": 0.016, "weight_kept_percent": 96, "on_the_dopant_percent": 3.1, "split_in_the_minority_spin_between": [{"shift_eV": -0.179, "weight_percent": 31}, {"shift_eV": 0.119, "weight_percent": 65}], "minority_spin_over_majority_eV": 0.013}, "valence_edge": {"note": "It isn't well defined, since the dopant spreads its weight over levels that lie well apart.", "split_in_the_majority_spin_between": [{"shift_eV": -0.308, "weight_percent": 71}, {"shift_eV": 1.08, "weight_percent": 26}]}, "valence_band_at_the_level_that_one_hole_for_each_dopant_would_reach": {"slope_over_the_undoped_band's": 0.95, "at_each_pair_of_k_points": [0.97, 1.0, 0.94, 0.9], "with_only_the_seven_nearest_put_down_to_the_array": 0.91, "with_the_array's_own_slowing": 0.79, "weight_kept_percent": 64, "on_the_dopant_percent": 1.2, "mostly_in_its_shell": "p", "on_the_replaced_atom_when_undoped_percent": 2.3}, "impurity_bands_in_the_gap": [{"spin": "majority", "mean_eV": 0.61, "range_eV": [0.43, 1.08], "filled_percent": 100, "on_the_dopant_percent": 31, "on_its_neighbours_percent": 26, "can_hold_electrons": 1}, {"spin": "majority", "mean_eV": 0.91, "range_eV": [0.78, 1.08], "filled_percent": 100, "on_the_dopant_percent": 29, "on_its_neighbours_percent": 24, "can_hold_electrons": 2}, {"spin": "minority", "mean_eV": 0.94, "range_eV": [0.78, 1.41], "filled_percent": 96, "on_the_dopant_percent": 31, "on_its_neighbours_percent": 28, "can_hold_electrons": 1}, {"spin": "minority", "mean_eV": 1.23, "range_eV": [1.12, 1.41], "filled_percent": 52, "on_the_dopant_percent": 30, "on_its_neighbours_percent": 26, "can_hold_electrons": 2}], "dopant's_own_levels": [{"shell": "p", "lies": "in the gap", "spin": "majority", "mean_eV": 0.8, "range_eV": [0.48, 1.05], "filled_percent": 100, "on_the_dopant_percent": 30}, {"shell": "p", "lies": "in the gap", "spin": "minority", "mean_eV": 1.13, "range_eV": [0.81, 1.38], "filled_percent": 67, "on_the_dopant_percent": 30}], "energies_looked_at_eV": [-1.3, 5.7]}}, "run_times": ["PBEsol relaxation of a doped cell in VASP, 6 runs (64 atoms): 119 to 367 s each on 8 vCPUs (AMD EPYC).", "r²SCAN relaxation of a doped cell in VASP (64 atoms): 1,031 s on 16 vCPUs (AMD EPYC).", "r²SCAN relaxation of a doped cell in VASP, 2 runs (64 atoms): 1,220 to 2,891 s each on 32 vCPUs (AMD EPYC).", "r²SCAN stress of the doped cell in VASP (64 atoms): 531 s on 16 vCPUs (AMD EPYC).", "r²SCAN stress of the undoped cell in VASP (64 atoms): 583 s on 8 vCPUs (AMD EPYC).", "r²SCAN bands of the doped cell in VASP (64 atoms): 620 s on 32 vCPUs (AMD EPYC).", "r²SCAN bands of the undoped cell in VASP (64 atoms): 522 s on 16 vCPUs (AMD EPYC).", "TASK bands of the doped cell in VASP (64 atoms): 494 s on 32 vCPUs (AMD EPYC).", "TASK bands of the undoped cell in VASP (64 atoms): 516 s on 16 vCPUs (AMD EPYC).", "LAK bands of the doped cell in VASP (64 atoms): 654 s on 32 vCPUs (AMD EPYC).", "LAK bands of the undoped cell in VASP (64 atoms): 555 s on 16 vCPUs (AMD EPYC).", "HSE06 bands of the doped cell in VASP (64 atoms): 2,109 s on 32 vCPUs (AMD EPYC).", "HSE06 bands of the undoped cell in VASP (64 atoms): 884 s on 32 vCPUs (AMD EPYC)."]}